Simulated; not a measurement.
{"material": "Mg₂Cu on 4H-SiC(000-1)", "family": "contacts to silicon carbide", "design": {"semiconductor": "4H-SiC", "face": "(000-1)", "contact": "Mg2Cu"}, "name": "Mg₂Cu on 4H-SiC(000-1)", "semiconductor": "4H-SiC", "semiconductor_face": "(000-1)", "contact": "Mg2Cu", "contact_structure": "relaxed from COD 1525235", "contact_space_group": "Fddd", "spin": "none, so any magnetic order is left out", "terminating_element": null, "segregated_element": null, "method": "Periodic cells of alternating semiconductor and contact, each with two interfaces and its own orientation of the contact, which takes the strain. The learned potential PET-MAD chose each cell's endings and arrangement. Our DFT code then relaxed all but the semiconductor's middle in r²SCAN (PAW, 480 eV). A barrier joins r²SCAN's Fermi level to the bulk's HSE06 band edges through the electrostatic potential in that middle, with spin–orbit coupling in the valence edge. It is the named face's, and the interface energy is the mean of that face's and the opposite one's. The interface energy is against the bulk semiconductor and the strained contact, whose strain energy is the learned potential's, at the chemical potentials given, which are in the middle of any range that is left free, and against the pure element for any added atoms. That with no reservoir has each cell at the potentials that favour it least, of those that the two crystals allow. A relaxation has settled once its forces are under 0.12 eV/Å and the next step promises under 0.03 eV, or once they are under 0.35 eV/Å and two steps have gained under 0.03 eV.", "check_against_measurements": {"summary": "This method failed its comparison with measurements on such contacts. Against 8 published barriers of cleanly laid or reacted contacts on bare 6H-SiC, it was 0.39 eV off (root mean square), and 0.18 eV too high on average. Seven more, on oxygen-covered 3C-SiC, were 0.71 eV too low. Over all 15, the difference between two contacts was 0.51 eV off, which is worse than the 0.41 eV of predicting none, and had the right sign in only 12 of 23 pairs that differ by 0.2 eV or more. Most compounds, and interface energies, are unchecked. The calculated gaps are 0.11 to 0.14 eV under the measured ones in Hara's thesis (Kyoto University). So these values are this method's, and aren't known to be a real contact's.", "properties": {}}, "notes": ["with one cell, the barrier is that of the arrangement found, and another search could give a different one", "on this polar face the barrier is rough, as the potential's slope in the semiconductor's middle is followed in a straight line to the face", "every interface is clean and at 0 K; the search lets the outer 3 to 4 Å of each crystal mix, which for a reactive metal can take up most or all of the contact, as that may be only 11 Å thick", "the search is short and can miss the lowest arrangement, and the barriers have no image lowering or band bending", "the k-mesh is shifted to leave out the zone's centre, so states at a band's very edge aren't sampled; a negative barrier means that the Fermi level lies in the band, and its size is rough", "VASP supplied the band edges' small steps from the k-mesh to the true extrema, and the spin–orbit shift", "the search could add or remove outer atoms, so the element that meets the contact needn't be the one that usually ends this face"], "electron_barrier_eV": 1.92, "hole_barrier_eV": 1.22, "hse06_band_gap_eV": 3.14, "interface_energy_J_per_m2": 1.27, "interface_energy_with_no_reservoir_J_per_m2": 1.32, "values_are": "means over the cells", "cells_without_a_result": 0, "barrier_standard_error_eV": 0.27, "barrier_standard_error_is": "from the 0.27 eV by which such a contact's cells usually scatter", "chemical_potentials_against_the_elements_eV": {"Si": -0.36, "C": -0.36, "Mg": -0.07, "Cu": -0.15}, "cells": [{"contact_face": "(001)", "contact_strains_percent": [3.1, 1.9], "area_angstrom2": 24.6, "formula": "C27Cu6Mg14Si27", "electron_barrier_eV": 1.92, "hole_barrier_eV": 1.22, "interface_energy_J_per_m2": 1.27, "rough_electron_barrier_at_the_opposite_face_eV": 1.55, "k_mesh": [6, 6, 1], "largest_force_eV_per_angstrom": 0.063, "relaxation_settled": true, "thickest_mixed_layer_angstrom": 0.0, "contact_atoms": 20, "contact_atoms_over_3.6_angstrom_from_the_semiconductors": 15, "structure_from_the_learned_potential": {"lattice_angstrom": [[4.614, 2.664, 0.0], [-4.614, 2.664, 0.0], [0.757, -0.475, 37.742]], "species": ["Mg", "Cu", "Cu", "Mg", "Mg", "Mg", "Si", "Si", "Si", "C", "C", "C", "Si", "Si", "Si", "C", "C", "C", "Si", "Si", "Si", "C", "C", "C", "Si", "Si", "Si", "C", "C", "C", "Si", "Si", "Si", "C", "C", "C", "Si", "Si", "Si", "C", "C", "C", "Si", "Si", "Si", "C", "C", "C", "Si", "Si", "Si", "C", "C", "C", "Si", "Si", "Si", "C", "C", "C", "Mg", "Mg", "Mg", "Cu", "Cu", "Mg", "Mg", "Mg", "Mg", "Cu", "Cu", "Mg", "Mg", "Mg"], "cartesian_positions_angstrom": [[0.014, 0.931, -15.42], [-2.289, 2.263, -14.764], [2.313, 2.264, -14.749], [0.011, 3.602, -13.759], [-1.548, 0.917, -12.579], [-3.052, 3.577, -12.582], [0.003, 5.326, -10.422], [1.533, 2.671, -10.406], [-1.529, 2.671, -10.405], [0.002, 3.558, -9.776], [-3.076, 3.555, -9.758], [3.079, 3.554, -9.759], [0.002, 3.556, -7.873], [-3.076, 3.554, -7.865], [3.078, 3.552, -7.865], [1.539, 4.441, -7.255], [0.0, 1.78, -7.256], [-1.537, 4.44, -7.254], [0.0, 1.78, -5.353], [1.537, 4.441, -5.353], [-1.538, 4.441, -5.352], [1.537, 0.889, -4.724], [-1.538, 0.89, -4.724], [-0.001, 3.554, -4.723], [1.538, 0.888, -2.832], [-1.538, 0.888, -2.832], [0.0, 3.552, -2.832], [-1.538, 2.664, -2.209], [0.0, 0.0, -2.209], [1.538, 2.664, -2.209], [-1.538, 2.664, -0.315], [0.0, 0.0, -0.315], [1.538, 2.664, -0.315], [1.538, 0.888, 0.315], [-1.538, 0.888, 0.315], [0.0, 3.552, 0.315], [1.538, 0.888, 2.203], [-1.538, 0.888, 2.203], [0.0, 3.552, 2.203], [0.0, 1.776, 2.826], [1.538, 4.44, 2.826], [-1.538, 4.44, 2.826], [-0.001, 1.775, 4.722], [1.537, 4.439, 4.722], [-1.538, 4.439, 4.724], [1.537, 0.886, 5.354], [-1.539, 0.888, 5.353], [0.0, 3.55, 5.353], [-1.539, 0.888, 7.242], [0.001, 3.547, 7.245], [1.536, 0.884, 7.246], [1.543, 2.659, 7.864], [4.607, 2.659, 7.864], [-1.539, 2.664, 7.865], [4.584, 2.645, 9.764], [1.568, 2.645, 9.764], [-1.538, 2.692, 9.768], [-3.092, 3.538, 10.41], [0.016, 3.538, 10.411], [-1.538, 0.904, 10.437], [1.511, 4.442, 11.905], [0.026, 1.774, 11.903], [3.076, 1.803, 12.96], [0.771, 3.117, 14.066], [0.768, 0.456, 14.082], [-1.538, 1.796, 14.713], [0.004, 4.448, 16.289], [1.529, 1.802, 16.299], [-1.54, 1.799, 17.805], [3.077, 1.799, 18.504], [0.769, 3.131, 18.554], [0.768, 0.467, 19.242], [-0.774, 3.136, 20.764], [2.31, 3.119, 20.765]]}, "structure_relaxed_in_r2scan": {"lattice_angstrom": [[4.614, 2.664, 0.0], [-4.614, 2.664, 0.0], [0.809, -0.49, 37.818]], "species": ["Mg", "Cu", "Cu", "Mg", "Mg", "Mg", "Si", "Si", "Si", "C", "C", "C", "Si", "Si", "Si", "C", "C", "C", "Si", "Si", "Si", "C", "C", "C", "Si", "Si", "Si", "C", "C", "C", "Si", "Si", "Si", "C", "C", "C", "Si", "Si", "Si", "C", "C", "C", "Si", "Si", "Si", "C", "C", "C", "Si", "Si", "Si", "C", "C", "C", "Si", "Si", "Si", "C", "C", "C", "Mg", "Mg", "Mg", "Cu", "Cu", "Mg", "Mg", "Mg", "Mg", "Cu", "Cu", "Mg", "Mg", "Mg"], "cartesian_positions_angstrom": [[-0.005, 0.951, -15.489], [-2.306, 2.278, -14.822], [2.292, 2.286, -14.783], [-0.008, 3.622, -13.86], [-1.554, 0.929, -12.588], [-3.052, 3.577, -12.587], [0.006, 5.331, -10.414], [1.546, 2.662, -10.395], [-1.533, 2.66, -10.404], [0.006, 3.552, -9.785], [-3.071, 3.549, -9.742], [3.085, 3.548, -9.741], [0.004, 3.55, -7.88], [-3.072, 3.548, -7.861], [3.081, 3.548, -7.86], [1.54, 4.435, -7.245], [0.004, 1.778, -7.246], [-1.532, 4.435, -7.245], [0.002, 1.777, -5.351], [1.539, 4.437, -5.351], [-1.534, 4.437, -5.351], [1.54, 0.887, -4.722], [-1.536, 0.887, -4.722], [0.002, 3.55, -4.719], [1.538, 0.888, -2.832], [-1.538, 0.888, -2.832], [0.0, 3.552, -2.832], [-1.538, 2.664, -2.209], [0.0, 0.0, -2.209], [1.538, 2.664, -2.209], [-1.538, 2.664, -0.315], [0.0, 0.0, -0.315], [1.538, 2.664, -0.315], [1.538, 0.888, 0.315], [-1.538, 0.888, 0.315], [0.0, 3.552, 0.315], [1.538, 0.888, 2.203], [-1.538, 0.888, 2.203], [0.0, 3.552, 2.203], [0.0, 1.776, 2.826], [1.538, 4.44, 2.826], [-1.538, 4.44, 2.826], [0.001, 1.773, 4.721], [1.539, 4.437, 4.721], [-1.537, 4.436, 4.723], [1.538, 0.884, 5.35], [-1.537, 0.886, 5.348], [0.002, 3.548, 5.35], [-1.535, 0.883, 7.237], [0.003, 3.544, 7.241], [1.539, 0.88, 7.242], [1.548, 2.655, 7.858], [4.609, 2.654, 7.857], [-1.535, 2.659, 7.858], [4.591, 2.639, 9.753], [1.57, 2.638, 9.755], [-1.534, 2.681, 9.756], [-3.088, 3.529, 10.396], [0.022, 3.528, 10.398], [-1.534, 0.897, 10.424], [1.517, 4.448, 11.887], [0.025, 1.772, 11.889], [3.07, 1.82, 12.994], [0.755, 3.142, 14.076], [0.766, 0.468, 14.108], [-1.542, 1.808, 14.753], [0.0, 4.48, 16.331], [1.505, 1.82, 16.324], [-1.545, 1.806, 17.824], [3.052, 1.809, 18.514], [0.754, 3.139, 18.582], [0.759, 0.469, 19.27], [-0.791, 3.147, 20.767], [2.316, 3.14, 20.78]]}}], "run_times": ["structure search with the learned potential PET-MAD (74 atoms): 408 s on 16 vCPUs (AMD EPYC).", "r²SCAN relaxation in our DFT code (74 atoms): 60 s on 16 vCPUs (AMD EPYC).", "r²SCAN single point in our DFT code (74 atoms): 113 s on 16 vCPUs (AMD EPYC)."]}